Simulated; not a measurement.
{"series": "Crystals in Pnma with 4 Cu, 4 Si and 4 X in the primitive cell: Hall coefficients", "what_changes": "the element X, and at times its site or the structure's type", "about": "These values are gathered from the members' own records, and the series may have further members that aren't given here. A pair of members is compared in the methods that have both. The methods disagree on it if two put it in opposite orders, each by more than any stated margin, and it's otherwise too close to tell if one is within that margin. Signs are counted likewise. A percentage is null where the mean size is within the margin. Agreement between methods doesn't show that they're right.", "quantities": [{"quantity": "the mean weak-field Hall coefficient at 295 K, for equal mean free paths, in 1e-10 m³/C", "methods_and_checks": ["Plane-wave PAW DFT, on perfect crystals at zero pressure, some of which may really be disordered, or stable only at another pressure or temperature. The main method is r²SCAN. Every method takes the main one's 0 K lattice. The transport is semiclassical, and the scattering isn't calculated: all states are assumed to have equal paths. The mean is a third of the Hall tensor's trace, and is negative for electrons. Our Hall coefficients missed their lab check, which was fixed beforehand for equal paths. In 15 nonmagnetic compounds at room temperature, two of them silicides and none an aluminide, the main method's differed from the measured ones by a median 59%, with one sign wrong, and 5 of 14 elements' signs were wrong too. For equal times the compounds' differed by 57%, with no sign wrong. With the phonons' own scattering they differed by 39%, with no sign wrong, in the 14 that gave a value. Most of the measurements are of films or were read off figures, and three doubtful ones were left out. Other studies of three of our worst misses, which we looked for only afterwards, differ from those used by up to tenfold and lie nearer to ours, so these figures may overstate our errors up to twofold."], "members": [{"member": "ScCuSi (Pnma)", "note": "In r²SCAN its bands' parts of the mean Hall coefficient for equal paths nearly cancel, so unequal scattering could change even its sign.", "r²SCAN": 5.34, "PBEsol": 4.7, "LAK": 5.89, "HSE06": 8.87}, {"member": "TiCuSi (Pnma)", "note": "In HSE06 the program warned of a possible lower state, with a gap or unpaired spins, though true metals can get that warning too. None was searched for.", "r²SCAN": 2.78, "PBEsol": 2.92, "LAK": 2.95, "HSE06": 2.81}, {"member": "ZrCuSi (Pnma)", "note": "In HSE06 the program warned of a possible lower state, with a gap or unpaired spins, though true metals can get that warning too. None was searched for.", "r²SCAN": 2.84, "PBEsol": 2.97, "LAK": 2.92, "HSE06": 2.94, "r²SCAN with spin–orbit coupling": 2.94}, {"member": "HfCuSi (Pnma)", "note": "In HSE06 the program warned of a possible lower state, with a gap or unpaired spins, though true metals can get that warning too. None was searched for.", "r²SCAN": 2.68, "PBEsol": 2.67, "LAK": 2.83, "HSE06": 2.78, "r²SCAN with spin–orbit coupling": 2.8}], "agreement": {"margin": 0.05, "all methods": {"on_each_member's_sign": {"agree": 4, "disagree": 0}, "on_each_pair's_order": {"agree": 4, "disagree": 0, "too_close_to_tell": 2}}, "PBEsol against r²SCAN": {"on_each_member's_sign": {"agree": 4, "disagree": 0}, "on_each_pair's_order": {"agree": 5, "disagree": 0, "too_close_to_tell": 1}, "mean_difference": -0.095, "mean_absolute_difference_as_percent_of_the_mean_size": 6.7, "mean_absolute_difference_in_changes_between_members_as_percent_of_their_mean_size": 30.8}, "LAK against r²SCAN": {"on_each_member's_sign": {"agree": 4, "disagree": 0}, "on_each_pair's_order": {"agree": 5, "disagree": 0, "too_close_to_tell": 1}, "mean_difference": 0.238, "mean_absolute_difference_as_percent_of_the_mean_size": 7.0, "mean_absolute_difference_in_changes_between_members_as_percent_of_their_mean_size": 17.8}, "HSE06 against r²SCAN": {"on_each_member's_sign": {"agree": 4, "disagree": 0}, "on_each_pair's_order": {"agree": 5, "disagree": 0, "too_close_to_tell": 1}, "mean_difference": 0.94, "mean_absolute_difference_as_percent_of_the_mean_size": 27.6, "mean_absolute_difference_in_changes_between_members_as_percent_of_their_mean_size": 130.6}, "r²SCAN with spin–orbit coupling against r²SCAN": {"on_each_member's_sign": {"agree": 2, "disagree": 0}, "on_each_pair's_order": {"agree": 1, "disagree": 0}, "mean_difference": 0.11, "mean_absolute_difference_as_percent_of_the_mean_size": 4.0, "mean_absolute_difference_in_changes_between_members_as_percent_of_their_mean_size": 12.5}}}, {"quantity": "the mean weak-field Hall coefficient at 295 K, for equal relaxation times, in 1e-10 m³/C", "methods_and_checks": ["Plane-wave PAW DFT, on perfect crystals at zero pressure, some of which may really be disordered, or stable only at another pressure or temperature. The main method is r²SCAN. Every method takes the main one's 0 K lattice. The transport is semiclassical, and the scattering isn't calculated: all states are assumed to have equal times. The mean is a third of the Hall tensor's trace, and is negative for electrons. Our Hall coefficients missed their lab check, which was fixed beforehand for equal paths. In 15 nonmagnetic compounds at room temperature, two of them silicides and none an aluminide, the main method's differed from the measured ones by a median 59%, with one sign wrong, and 5 of 14 elements' signs were wrong too. For equal times the compounds' differed by 57%, with no sign wrong. With the phonons' own scattering they differed by 39%, with no sign wrong, in the 14 that gave a value. Most of the measurements are of films or were read off figures, and three doubtful ones were left out. Other studies of three of our worst misses, which we looked for only afterwards, differ from those used by up to tenfold and lie nearer to ours, so these figures may overstate our errors up to twofold."], "members": [{"member": "ScCuSi (Pnma)", "note": "In r²SCAN its bands' parts of the mean Hall coefficient for equal paths nearly cancel, so unequal scattering could change even its sign.", "r²SCAN": 6.83, "PBEsol": 4.55, "LAK": 8.69, "HSE06": 14.8}, {"member": "TiCuSi (Pnma)", "note": "In HSE06 the program warned of a possible lower state, with a gap or unpaired spins, though true metals can get that warning too. None was searched for.", "r²SCAN": 3.01, "PBEsol": 3.04, "LAK": 3.05, "HSE06": 3.37}, {"member": "ZrCuSi (Pnma)", "note": "In HSE06 the program warned of a possible lower state, with a gap or unpaired spins, though true metals can get that warning too. None was searched for.", "r²SCAN": 3.52, "PBEsol": 3.64, "LAK": 3.65, "HSE06": 3.98, "r²SCAN with spin–orbit coupling": 3.7}, {"member": "HfCuSi (Pnma)", "note": "In HSE06 the program warned of a possible lower state, with a gap or unpaired spins, though true metals can get that warning too. None was searched for.", "r²SCAN": 3.29, "PBEsol": 3.22, "LAK": 3.53, "HSE06": 3.72, "r²SCAN with spin–orbit coupling": 3.41}], "agreement": {"margin": 0.05, "all methods": {"on_each_member's_sign": {"agree": 4, "disagree": 0}, "on_each_pair's_order": {"agree": 6, "disagree": 0}}, "PBEsol against r²SCAN": {"on_each_member's_sign": {"agree": 4, "disagree": 0}, "on_each_pair's_order": {"agree": 6, "disagree": 0}, "mean_difference": -0.55, "mean_absolute_difference_as_percent_of_the_mean_size": 15.0, "mean_absolute_difference_in_changes_between_members_as_percent_of_their_mean_size": 62.4}, "LAK against r²SCAN": {"on_each_member's_sign": {"agree": 4, "disagree": 0}, "on_each_pair's_order": {"agree": 6, "disagree": 0}, "mean_difference": 0.567, "mean_absolute_difference_as_percent_of_the_mean_size": 13.6, "mean_absolute_difference_in_changes_between_members_as_percent_of_their_mean_size": 47.6}, "HSE06 against r²SCAN": {"on_each_member's_sign": {"agree": 4, "disagree": 0}, "on_each_pair's_order": {"agree": 6, "disagree": 0}, "mean_difference": 2.31, "mean_absolute_difference_as_percent_of_the_mean_size": 55.4, "mean_absolute_difference_in_changes_between_members_as_percent_of_their_mean_size": 195.6}, "r²SCAN with spin–orbit coupling against r²SCAN": {"on_each_member's_sign": {"agree": 2, "disagree": 0}, "on_each_pair's_order": {"agree": 1, "disagree": 0}, "mean_difference": 0.15, "mean_absolute_difference_as_percent_of_the_mean_size": 4.4, "mean_absolute_difference_in_changes_between_members_as_percent_of_their_mean_size": 26.1}}}, {"quantity": "the transverse magnetoresistance at 295 K, in 10 T and for a path of 10 nm, in %", "methods_and_checks": ["Plane-wave PAW DFT, on perfect crystals at zero pressure, some of which may really be disordered, or stable only at another pressure or temperature. The main method is r²SCAN. Every method takes the main one's 0 K lattice. The transport is semiclassical, and the scattering isn't calculated: all states are assumed to have equal paths. It's a mean over three axes at right angles, and has no lab check."], "members": [{"member": "ScCuSi (Pnma)", "r²SCAN": 2.6, "PBEsol": 2.5, "LAK": 2.7, "HSE06": 3.2}, {"member": "TiCuSi (Pnma)", "note": "In HSE06 the program warned of a possible lower state, with a gap or unpaired spins, though true metals can get that warning too. None was searched for.", "r²SCAN": 1.6, "PBEsol": 1.5, "LAK": 1.5, "HSE06": 1.6}, {"member": "ZrCuSi (Pnma)", "note": "In HSE06 the program warned of a possible lower state, with a gap or unpaired spins, though true metals can get that warning too. None was searched for.", "r²SCAN": 1.5, "PBEsol": 1.6, "LAK": 1.5, "HSE06": 1.5, "r²SCAN with spin–orbit coupling": 2.3}, {"member": "HfCuSi (Pnma)", "note": "In HSE06 the program warned of a possible lower state, with a gap or unpaired spins, though true metals can get that warning too. None was searched for.", "r²SCAN": 1.5, "PBEsol": 1.5, "LAK": 1.4, "HSE06": 1.5, "r²SCAN with spin–orbit coupling": 2.0}], "agreement": {"margin": 0.01, "all methods": {"on_each_member's_sign": {"agree": 4, "disagree": 0}, "on_each_pair's_order": {"agree": 3, "disagree": 1, "too_close_to_tell": 2}}, "PBEsol against r²SCAN": {"on_each_member's_sign": {"agree": 4, "disagree": 0}, "on_each_pair's_order": {"agree": 3, "disagree": 1, "too_close_to_tell": 2}, "mean_difference": -0.025, "mean_absolute_difference_as_percent_of_the_mean_size": 4.2, "mean_absolute_difference_in_changes_between_members_as_percent_of_their_mean_size": 20.6}, "LAK against r²SCAN": {"on_each_member's_sign": {"agree": 4, "disagree": 0}, "on_each_pair's_order": {"agree": 4, "disagree": 0, "too_close_to_tell": 2}, "mean_difference": -0.025, "mean_absolute_difference_as_percent_of_the_mean_size": 4.2, "mean_absolute_difference_in_changes_between_members_as_percent_of_their_mean_size": 20.6}, "HSE06 against r²SCAN": {"on_each_member's_sign": {"agree": 4, "disagree": 0}, "on_each_pair's_order": {"agree": 5, "disagree": 0, "too_close_to_tell": 1}, "mean_difference": 0.15, "mean_absolute_difference_as_percent_of_the_mean_size": 8.3, "mean_absolute_difference_in_changes_between_members_as_percent_of_their_mean_size": 52.9}, "r²SCAN with spin–orbit coupling against r²SCAN": {"on_each_member's_sign": {"agree": 2, "disagree": 0}, "on_each_pair's_order": {"agree": 0, "disagree": 0, "too_close_to_tell": 1}, "mean_difference": 0.65, "mean_absolute_difference_as_percent_of_the_mean_size": 43.3, "mean_absolute_difference_in_changes_between_members_as_percent_of_their_mean_size": null}}}]}